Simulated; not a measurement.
{"formula": "CrRu2", "space_group": "C2/m", "property": "electric field gradients and quadrupole couplings", "method": {"name": "r²SCAN", "program": "dft", "known_error": "In our tests on 74 crystals, none a known magnet or with a U, 83 quadrupole couplings lay typically 10% from the measured ones, but small ones can be far off, and in four salts with nearly degenerate d orbitals Fe's Mössbauer splittings were mostly 1.6 to 3 times too large."}, "notes": ["The gradients are for atoms at rest. Vzz is the tensor's principal value of largest size. A coupling is the size of eQVzz/h, for the isotope's tabulated quadrupole moment Q (Stone, IAEA, INDC(NDS)-0833, 2021). A site's number counts its element's sites in the structure's order.", "The gradients are those of the magnetic state, whose order, uneven filling of the orbitals or slight distortion can give a site a gradient or an asymmetry that the structure's symmetry forbids. Where it makes a site's atoms differ, the largest is given. An NQR line leaves out the hyperfine field of that order, which would split it.", "The remaining notes are on the crystal's structure and ground state.", "r²SCAN puts the magnetic metals Cr, Fe and Co too low in energy beside many of their compounds, so one that has been made can seem unstable, most of all where that element is among its competing phases.", "r²SCAN can give a metal moments that are too large, or that the real one lacks, and can choose the wrong order."], "caution": "Some of these results are doubtful; see the notes after them.", "values": {"sites": {"Cr": {"Vzz_1e21_V_per_m2": -0.72, "asymmetry": 0.98, "isotope": "53Cr", "quadrupole_coupling_size_MHz": 2.61, "highest_NQR_line_MHz": 1.5}, "Ru1": {"Vzz_1e21_V_per_m2": 1.0, "asymmetry": 0.7, "isotope": "101Ru", "quadrupole_coupling_size_MHz": 11.1, "highest_NQR_line_MHz": 3.08}, "Ru2": {"Vzz_1e21_V_per_m2": 1.01, "asymmetry": 0.65, "isotope": "101Ru", "quadrupole_coupling_size_MHz": 11.3, "highest_NQR_line_MHz": 3.16}}}, "structure": {"cell": {"a": 9.691, "b": 2.69, "c": 6.338, "beta": 103.94}, "sites": [["Cr", "4i", 0.0299, 0, 0.3065], ["Ru", "4i", 0.3023, 0, 0.36], ["Ru", "4i", 0.3605, 0, 0.972]], "relaxed_in": "r²SCAN", "starting_structure": "a calculated one from the Alexandria database"}, "ground_state": {"method": "r²SCAN", "program": "dft", "energy_above_hull_meV_per_atom": 77, "magnetic_order": "antiferromagnetic"}, "notes_on_the_results": {"notes": ["By Löwdin's projections, Cr's d orbitals hold 4.98 electrons, and dxy + dx²−y² − (dxz + dyz)/2 − dz² is 0.00, with z along the axis of Vzz. These counts move charge from anions to cations, so they compare only between sites with like neighbours, and to about 0.03 electron. A positive imbalance makes Vzz more positive, but uneven p orbitals, which aren't counted, often outweigh it.", "At Ru1 and Ru2, a coarser mesh of k-points may change the gradient by up to a quarter, or by 0.04 × 10²¹ V/m² where it is small.", "Where the asymmetry is near 1, Vzz's sign and axis say little.", "The remaining notes are on the crystal's structure and ground state.", "In its magnetic order, a distortion shifts atoms by up to 0.03 Å, which is averaged out in the structure that is given."]}, "run_times": {"this_property": ["r²SCAN single point with electric field gradients, 2 runs (12 atoms, spin-polarised): 63 s (594 k-points) and 2.2 min (1,248 k-points) on 16 vCPUs (AMD EPYC).", "r²SCAN single point (12 atoms, 576 k-points, spin-polarised): 63 s on 16 vCPUs (AMD EPYC).", "Together these used 68 vCPU-minutes."]}}